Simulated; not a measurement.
{"material": "amorphous Fe₆₁B₂₉Ti₁₀", "nominal_atomic_percent": {"B": 29.0, "Fe": 61.0, "Ti": 10.0}, "how_its_cells_were_made": "The learned potential PET-OMat-S 1.0 cooled 4 melts of about 100 atoms (starting temperature 2400 to 2700 K) at 67 to 74 K/ps, with its pressure corrected to DFT's, to 45% of their starting temperature, and then to 300 K in a few ps. VASP, in r²SCAN at one k-point, with collinear spin from a ferromagnetic start, then relaxed each glass's atoms and volume at 0 K. So fast a quench leaves more disorder than a real glass has, and the composition may really crystallise or unmix.", "cell": "Number 3 of 4. One cell's values scatter about the glass's.", "atoms_in_the_cell": {"B": 28, "Fe": 60, "Ti": 10}, "structure": {"method": "A learned potential's quench, relaxed in r²SCAN by VASP.", "cubic_cell_side_angstrom": 10.054, "positions_angstrom": {"B": [[4.31, 0.84, 5.66], [3.98, 0.18, 1.55], [5.72, 0.44, 1.89], [5.5, 4.23, 0.39], [8.73, 4.64, 6.45], [2.93, 8.42, 7.38], [8.22, 6.09, 1.42], [1.21, 2.19, 5.23], [4.02, 6.24, 5.06], [8.72, 9.24, 9.81], [5.54, 7.61, 0.08], [3.65, 2.1, 6.65], [5.63, 1.35, 8.78], [5.71, 8.1, 4.18], [4.95, 5.65, 7.55], [8.84, 2.39, 8.94], [9.43, 3.21, 1.7], [0.07, 1.66, 1.67], [6.07, 9.9, 7.84], [3.94, 1.08, 9.81], [4.45, 3.67, 3.68], [1.32, 5.42, 5.51], [1.96, 5.72, 2.66], [2.78, 0.85, 2.93], [7.56, 1.82, 5.13], [4.26, 6.95, 1.17], [6.45, 1.76, 2.58], [0.75, 5.25, 3.77]], "Fe": [[5.9, 6.74, 6.06], [0.86, 0.97, 3.5], [8.8, 4.76, 2.99], [0.49, 2.97, 10.03], [2.84, 4.8, 4.3], [7.67, 0.16, 6.34], [0.02, 3.78, 5.1], [5.43, 8.49, 2.04], [5.67, 9.74, 9.93], [8.98, 4.42, 8.58], [7.77, 0.73, 8.59], [0.33, 5.07, 1.16], [1.11, 7.69, 6.44], [3.13, 3.23, 0.44], [3.08, 6.07, 6.86], [7.79, 8.06, 5.4], [2.0, 0.91, 0.98], [4.68, 4.2, 5.82], [7.59, 8.05, 0.98], [7.85, 4.11, 0.74], [5.56, 2.21, 0.59], [6.2, 3.75, 2.43], [6.71, 4.62, 7.05], [1.8, 7.15, 8.67], [7.25, 8.32, 8.55], [1.82, 4.62, 8.94], [1.66, 9.68, 8.38], [9.5, 1.18, 5.33], [3.13, 2.22, 4.56], [5.68, 2.04, 4.45], [4.07, 0.3, 7.76], [7.4, 6.88, 3.35], [3.87, 7.13, 3.15], [3.67, 8.22, 5.45], [2.18, 3.61, 6.54], [7.3, 3.99, 4.87], [0.38, 2.13, 7.46], [6.09, 5.99, 1.46], [6.86, 3.06, 8.92], [0.77, 8.62, 0.38], [3.85, 4.89, 1.94], [4.4, 9.9, 3.77], [8.25, 2.69, 6.87], [2.16, 6.61, 0.89], [4.13, 5.89, 9.52], [9.52, 9.7, 2.04], [9.95, 8.91, 4.5], [5.54, 5.49, 3.92], [8.27, 6.56, 7.17], [4.2, 2.13, 2.39], [1.78, 7.09, 4.35], [0.44, 5.46, 7.26], [9.38, 6.22, 5.04], [5.92, 1.89, 6.79], [2.14, 8.9, 2.67], [8.43, 2.26, 3.25], [2.38, 1.86, 8.58], [5.63, 9.35, 5.88], [4.9, 7.84, 8.0], [10.03, 0.73, 9.63]], "Ti": [[3.4, 8.72, 10.01], [4.44, 3.54, 8.33], [7.9, 1.34, 0.9], [9.97, 7.19, 2.52], [6.68, 5.82, 9.1], [7.33, 9.87, 3.57], [2.05, 0.12, 5.86], [9.46, 6.78, 9.54], [1.52, 3.24, 2.64], [9.58, 9.18, 7.5]]}}, "density": {"method": "The volume that VASP's r²SCAN gave after the learned potential's quench.", "known_error": "Against 31 measured amorphous metals it was 3% high on average, and its root-mean-square error in a change was 9%.", "g_per_cm3": 6.75}}